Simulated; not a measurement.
{"material": "V₅Si₃ on Ga₂AsSb(110)", "family": "metallic compounds on III–V and II–VI semiconductors", "design": {"semiconductor": "Ga2AsSb", "face": "(110)", "contact": "V5Si3"}, "name": "V₅Si₃ on Ga₂AsSb(110)", "semiconductor": "Ga2AsSb", "semiconductor_face": "(110)", "contact": "V5Si3", "contact_structure": "relaxed from COD 1539602", "contact_space_group": "I4/mcm", "spin": "none, so any magnetic order is left out", "terminating_element": null, "segregated_element": null, "method": "Periodic cells of alternating semiconductor and contact, each with two interfaces and its own orientation of the contact, which takes the strain. The learned potential PET-MAD chose each cell's endings and arrangement. Our DFT code then relaxed all but the semiconductor's middle in r²SCAN (PAW, 480 eV). A barrier joins r²SCAN's Fermi level to the bulk's HSE06 band edges through the electrostatic potential in that middle, with spin–orbit coupling in the valence edge. It and the interface energy are means of the cell's two interfaces. The interface energy is against the bulk semiconductor and the strained contact, whose strain energy is the learned potential's, at the chemical potentials given, which are in the middle of any range that is left free, and against the pure element for any added atoms. That with no reservoir has each cell at the potentials that favour it least, of those that the two crystals allow with the difference between the two mixed elements held as given. A relaxation has settled once its forces are under 0.12 eV/Å and the next step promises under 0.03 eV, or once they are under 0.35 eV/Å and two steps have gained under 0.03 eV.", "check_against_measurements": {"summary": "This method failed its comparison with measurements on such contacts. Against 47 published barriers of cleanly laid contacts on III–V crystals, nearly all pure metals and two on an antimony-covered face, it was 0.30 eV off (root mean square), and 0.19 eV too low on average. The difference between two contacts on one crystal was 0.22 eV off, which is worse than the 0.17 eV of predicting none, though the difference between two semiconductors under one metal did beat that. These compounds, the ordered alloys and interface energies are unchecked. So these values are this method's, and aren't known to be a real contact's.", "properties": {}}, "notes": ["arsenic's chemical potential is against its layers as r²SCAN relaxed them, which lie much further apart than in grey arsenic", "every interface is clean and at 0 K; the search lets the outer 3 to 4 Å of each crystal mix, which for a reactive metal can take up most or all of the contact, as that may be only 11 Å thick", "the search is short and can miss the lowest arrangement, and the barriers have no image lowering or band bending", "the k-mesh is shifted to leave out the zone's centre, so states at a band's very edge aren't sampled; a negative barrier means that the Fermi level lies in the band, and its size is rough", "VASP supplied the band edges' small steps from the k-mesh to the true extrema, and the spin–orbit shift", "the two mixed elements' chemical potentials differ as the energies of formation of GaAs and GaSb do, or as nearly as the contact allows", "Ga₂AsSb is an ordered crystal, which stands for the alloy with equal parts", "a parent compound's calculated gap is 0.2 to 0.4 eV too narrow, so this crystal's is probably narrower than the real alloy's"], "caution": "Some of these results are doubtful; see the notes after them.", "electron_barrier_eV": 0.02, "hole_barrier_eV": 0.39, "hse06_band_gap_eV": 0.41, "interface_energy_J_per_m2": 1.4, "interface_energy_with_no_reservoir_J_per_m2": 1.59, "values_are": "means over the cells", "cells_without_a_result": 0, "barrier_standard_error_eV": 0.1, "barrier_standard_error_is": "from the 0.14 eV by which such a contact's cells usually scatter", "chemical_potentials_against_the_elements_eV": {"Ga": -0.2, "As": -0.63, "Sb": -0.2, "V": -0.5, "Si": -0.83}, "cells": [{"contact_face": "(110)", "contact_strains_percent": [3.1, 2.7], "area_angstrom2": 98.6, "formula": "As28Ga52Sb24Si38V73", "electron_barrier_eV": 0.1, "hole_barrier_eV": 0.31, "interface_energy_J_per_m2": 1.45, "k_mesh": [4, 2, 1], "largest_force_eV_per_angstrom": 0.051, "relaxation_settled": true, "thickest_mixed_layer_angstrom": 0.6, "contact_atoms": 111, "contact_atoms_over_3.6_angstrom_from_the_semiconductors": 74, "structure_from_the_learned_potential": {"lattice_angstrom": [[4.176, 5.905, 0.0], [-12.527, 5.905, 0.0], [2.71, -0.78, 41.631]], "species": ["Si", "Si", "Si", "Si", "V", "V", "Si", "V", "Si", "V", "V", "V", "V", "V", "V", "V", "V", "V", "V", "V", "V", "Si", "V", "Si", "V", "V", "Ga", "Ga", "Ga", "As", "As", "Ga", "As", "As", "Sb", "Sb", "Ga", "Ga", "Sb", "Sb", "Ga", "Ga", "Ga", "As", "As", "Ga", "As", "As", "Ga", "Ga", "Ga", "Ga", "Ga", "Ga", "Sb", "Sb", "Sb", "Sb", "As", "Ga", "As", "Ga", "As", "Ga", "As", "Ga", "Ga", "Sb", "Ga", "Sb", "Ga", "Sb", "Ga", "Sb", "As", "Ga", "As", "Ga", "As", "Ga", "As", "Ga", "Ga", "Sb", "Ga", "Sb", "Ga", "Sb", "Ga", "Sb", "As", "Ga", "As", "Ga", "As", "Ga", "As", "Ga", "Ga", "Sb", "Ga", "Sb", "Ga", "Sb", "Ga", "Sb", "As", "As", "As", "Ga", "As", "Ga", "Ga", "Ga", "Sb", "Ga", "Ga", "Ga", "Sb", "Sb", "Ga", "Sb", "Ga", "As", "V", "As", "Ga", "Ga", "As", "Ga", "As", "V", "V", "V", "V", "V", "V", "Si", "Si", "V", "V", "Si", "V", "V", "V", "V", "Si", "Si", "Si", "Si", "Si", "Si", "V", "V", "V", "V", "V", "V", "Si", "Si", "Si", "V", "V", "V", "V", "V", "V", "Si", "Si", "Si", "V", "V", "V", "Si", "Si", "Si", "V", "V", "V", "V", "V", "V", "V", "V", "V", "Si", "Si", "Si", "V", "V", "V", "V", "V", "V", "Si", "Si", "Si", "Si", "Si", "Si", "V", "V", "V", "V", "V", "V", "Si", "Si", "Si", "V", "V", "V", "V", "V", "V"], "cartesian_positions_angstrom": [[-2.572, 4.293, -17.16], [-5.783, 4.866, -17.164], [-5.286, 8.213, -17.153], [1.13, 6.836, -17.144], [1.392, 2.565, -17.09], [-9.771, 6.525, -17.085], [-12.288, 6.2, -17.066], [-8.313, 4.569, -17.078], [-8.61, 8.792, -17.055], [-0.022, 4.558, -17.048], [-1.393, 6.533, -17.033], [-2.759, 8.524, -17.025], [-7.07, 6.873, -15.975], [-1.299, 2.268, -15.912], [-4.097, 6.222, -15.835], [-4.333, 3.041, -15.841], [2.629, 4.871, -15.8], [-6.765, 10.041, -15.751], [-4.59, 8.805, -14.92], [0.444, 6.233, -14.919], [-1.875, 4.705, -14.91], [-9.011, 5.616, -14.872], [-6.475, 4.585, -14.893], [0.724, 3.456, -14.846], [-11.419, 6.712, -14.806], [-9.401, 8.242, -14.746], [-2.065, 7.52, -14.667], [2.851, 6.586, -13.947], [-6.858, 8.138, -13.821], [-4.212, 4.801, -13.756], [-8.314, 10.35, -13.703], [-2.943, 2.582, -13.76], [-0.345, 4.719, -13.082], [-8.004, 4.205, -13.036], [-10.281, 7.481, -12.002], [-2.103, 7.525, -11.725], [-8.209, 11.809, -11.561], [-4.114, 5.863, -11.41], [-6.275, 7.356, -11.412], [-2.143, 1.536, -11.392], [-8.386, 5.812, -11.199], [-0.095, 5.981, -11.018], [-10.404, 8.94, -9.652], [-8.345, 10.392, -9.481], [-4.184, 4.438, -9.392], [-2.111, 8.963, -9.484], [0.041, 4.4, -9.216], [-8.371, 4.416, -9.226], [-6.281, 9.01, -9.39], [-2.068, 3.151, -9.306], [-8.33, 11.712, -7.33], [-4.178, 5.819, -7.3], [-8.369, 5.841, -7.234], [0.006, 5.832, -7.222], [-10.433, 7.431, -7.418], [-2.085, 7.397, -7.353], [-6.277, 7.394, -7.316], [-2.075, 1.469, -7.299], [-8.351, 4.429, -5.22], [-6.264, 8.96, -5.22], [-4.176, 4.429, -5.22], [-6.264, 3.055, -5.22], [-8.351, 10.334, -5.22], [2.088, 3.055, -5.22], [0.0, 4.429, -5.22], [-2.088, 3.055, -5.22], [-8.351, 5.803, -3.132], [-6.264, 7.381, -3.132], [-4.176, 5.803, -3.132], [-2.088, 7.381, -3.132], [-8.351, 11.708, -3.132], [-10.439, 7.381, -3.132], [0.0, 5.803, -3.132], [-2.088, 1.476, -3.132], [-8.351, 4.429, -1.044], [-6.264, 8.96, -1.044], [-4.176, 4.429, -1.044], [-6.264, 3.055, -1.044], [-8.351, 10.334, -1.044], [2.088, 3.055, -1.044], [0.0, 4.429, -1.044], [-2.088, 3.055, -1.044], [-8.351, 5.803, 1.044], [-6.264, 7.381, 1.044], [-4.176, 5.803, 1.044], [-2.088, 7.381, 1.044], [-8.351, 11.708, 1.044], [-10.439, 7.381, 1.044], [0.0, 5.803, 1.044], [-2.088, 1.476, 1.044], [-8.351, 4.429, 3.132], [-6.264, 8.96, 3.132], [-4.176, 4.429, 3.132], [-6.264, 3.055, 3.132], [-8.351, 10.334, 3.132], [2.088, 3.055, 3.132], [0.0, 4.429, 3.132], [-2.088, 3.055, 3.132], [-8.351, 5.803, 5.22], [-6.264, 7.381, 5.22], [-4.176, 5.803, 5.22], [-2.088, 7.381, 5.22], [-8.351, 11.708, 5.22], [-10.439, 7.381, 5.22], [0.0, 5.803, 5.22], [-2.088, 1.476, 5.22], [-4.137, 4.35, 7.155], [-8.422, 4.372, 7.245], [-8.339, 10.367, 7.324], [-6.275, 3.144, 7.213], [0.004, 4.458, 7.408], [-10.448, 9.018, 7.35], [-6.301, 8.9, 7.334], [-2.069, 3.02, 7.369], [-1.896, 7.306, 9.132], [-3.92, 5.542, 9.262], [-8.532, 5.81, 9.205], [-8.372, 12.023, 9.182], [-6.168, 7.022, 9.2], [-10.359, 7.637, 9.624], [0.064, 5.49, 9.768], [-2.228, 1.682, 9.739], [-3.159, 4.213, 11.255], [-9.286, 4.789, 11.376], [-0.244, 7.659, 11.413], [0.209, 3.589, 11.484], [-5.723, 8.026, 11.515], [-2.853, 7.3, 11.549], [3.964, 5.832, 11.62], [-8.373, 7.751, 11.852], [-5.718, 3.831, 12.01], [-1.572, 2.192, 12.556], [-11.077, 7.399, 12.711], [-1.306, 5.399, 12.706], [-7.087, 10.114, 12.811], [-4.004, 9.243, 12.976], [-4.49, 6.081, 12.97], [0.711, 6.664, 13.412], [-9.333, 9.051, 13.63], [-9.0, 6.032, 13.723], [-3.744, 3.497, 13.745], [-6.687, 5.211, 13.771], [0.857, 4.042, 13.811], [-1.842, 7.796, 13.843], [-6.612, 7.671, 13.864], [3.086, 5.648, 13.85], [-1.464, 3.779, 14.65], [-0.063, 1.852, 14.678], [-11.241, 5.772, 14.717], [-2.867, 5.703, 14.729], [-5.609, 9.741, 14.789], [-4.241, 7.705, 14.824], [-2.438, 1.632, 15.6], [-0.492, 5.958, 15.605], [-10.232, 7.902, 15.65], [-7.983, 9.498, 15.672], [-5.211, 5.532, 15.691], [-7.434, 3.952, 15.72], [-7.728, 6.676, 15.815], [-4.956, 2.848, 15.829], [2.039, 4.725, 15.849], [-5.828, 8.095, 16.722], [3.936, 6.156, 16.673], [-2.981, 4.145, 16.668], [-2.664, 7.313, 16.707], [-9.689, 5.389, 16.711], [0.066, 3.407, 16.651], [-4.005, 9.362, 18.009], [-10.96, 7.414, 17.973], [-1.194, 5.435, 17.956], [-7.029, 5.732, 18.003], [-9.8, 9.665, 17.998], [-0.057, 7.704, 17.966], [-4.502, 6.066, 17.997], [-7.29, 10.0, 17.993], [-1.717, 2.118, 17.951], [-5.655, 3.797, 17.994], [-8.432, 7.724, 17.982], [1.314, 5.766, 17.977], [-2.696, 7.334, 19.287], [-9.671, 5.368, 19.296], [0.076, 3.401, 19.266], [-5.807, 8.1, 19.304], [3.952, 6.136, 19.279], [-2.998, 4.164, 19.273], [-7.741, 6.735, 20.164], [2.013, 4.77, 20.137], [-4.928, 2.786, 20.131], [-7.46, 3.968, 20.307], [-10.246, 7.91, 20.294], [-0.487, 5.943, 20.29], [-5.21, 5.551, 20.308], [-8.001, 9.497, 20.305], [-2.425, 1.622, 20.289], [-4.252, 7.721, 21.249], [-11.21, 5.748, 21.256], [-1.46, 3.786, 21.235], [-5.642, 9.686, 21.263], [-0.072, 1.816, 21.238], [-2.849, 5.754, 21.232], [-8.86, 5.929, 22.235], [0.886, 3.98, 22.185], [-1.893, 7.918, 22.181], [-6.606, 7.531, 22.227], [3.137, 5.563, 22.195], [-3.813, 3.598, 22.178], [-6.352, 4.764, 22.374], [-9.127, 8.706, 22.376], [0.622, 6.745, 22.386], [-7.173, 10.058, 23.229], [-1.612, 2.2, 23.206], [-4.396, 6.137, 23.194], [-4.113, 9.283, 23.235], [-11.065, 7.332, 23.208], [-1.32, 5.39, 23.195]]}, "structure_relaxed_in_r2scan": {"lattice_angstrom": [[4.176, 5.905, 0.0], [-12.527, 5.905, 0.0], [2.719, -0.812, 41.589]], "species": ["Si", "Si", "Si", "Si", "V", "V", "Si", "V", "Si", "V", "V", "V", "V", "V", "V", "V", "V", "V", "V", "V", "V", "Si", "V", "Si", "V", "V", "Ga", "Ga", "Ga", "As", "As", "Ga", "As", "As", "Sb", "Sb", "Ga", "Ga", "Sb", "Sb", "Ga", "Ga", "Ga", "As", "As", "Ga", "As", "As", "Ga", "Ga", "Ga", "Ga", "Ga", "Ga", "Sb", "Sb", "Sb", "Sb", "As", "Ga", "As", "Ga", "As", "Ga", "As", "Ga", "Ga", "Sb", "Ga", "Sb", "Ga", "Sb", "Ga", "Sb", "As", "Ga", "As", "Ga", "As", "Ga", "As", "Ga", "Ga", "Sb", "Ga", "Sb", "Ga", "Sb", "Ga", "Sb", "As", "Ga", "As", "Ga", "As", "Ga", "As", "Ga", "Ga", "Sb", "Ga", "Sb", "Ga", "Sb", "Ga", "Sb", "As", "As", "As", "Ga", "As", "Ga", "Ga", "Ga", "Sb", "Ga", "Ga", "Ga", "Sb", "Sb", "Ga", "Sb", "Ga", "As", "V", "As", "Ga", "Ga", "As", "Ga", "As", "V", "V", "V", "V", "V", "V", "Si", "Si", "V", "V", "Si", "V", "V", "V", "V", "Si", "Si", "Si", "Si", "Si", "Si", "V", "V", "V", "V", "V", "V", "Si", "Si", "Si", "V", "V", "V", "V", "V", "V", "Si", "Si", "Si", "V", "V", "V", "Si", "Si", "Si", "V", "V", "V", "V", "V", "V", "V", "V", "V", "Si", "Si", "Si", "V", "V", "V", "V", "V", "V", "Si", "Si", "Si", "Si", "Si", "Si", "V", "V", "V", "V", "V", "V", "Si", "Si", "Si", "V", "V", "V", "V", "V", "V"], "cartesian_positions_angstrom": [[-2.557, 4.298, -17.136], [-5.81, 4.891, -17.15], [-5.288, 8.231, -17.135], [1.125, 6.87, -17.105], [1.414, 2.585, -17.112], [-9.771, 6.56, -17.083], [-12.299, 6.226, -17.05], [-8.316, 4.58, -17.079], [-8.594, 8.827, -17.036], [-0.029, 4.597, -17.036], [-1.396, 6.555, -17.051], [-2.771, 8.547, -17.019], [-7.081, 6.903, -15.958], [-1.278, 2.281, -15.918], [-4.118, 6.242, -15.845], [-4.36, 3.081, -15.834], [2.604, 4.906, -15.752], [-6.744, 10.056, -15.701], [-4.599, 8.835, -14.917], [0.417, 6.177, -14.907], [-1.853, 4.729, -14.902], [-8.999, 5.629, -14.856], [-6.464, 4.612, -14.882], [0.739, 3.454, -14.849], [-11.392, 6.744, -14.817], [-9.404, 8.243, -14.764], [-2.051, 7.521, -14.654], [2.891, 6.646, -13.923], [-6.852, 8.177, -13.782], [-4.216, 4.83, -13.754], [-8.333, 10.374, -13.679], [-2.983, 2.585, -13.748], [-0.342, 4.641, -13.055], [-7.995, 4.235, -13.016], [-10.333, 7.473, -12.016], [-2.091, 7.503, -11.74], [-8.188, 11.737, -11.503], [-4.102, 5.852, -11.415], [-6.271, 7.345, -11.402], [-2.106, 1.524, -11.385], [-8.406, 5.846, -11.198], [-0.067, 5.979, -11.033], [-10.42, 8.916, -9.662], [-8.351, 10.347, -9.416], [-4.19, 4.433, -9.386], [-2.127, 8.96, -9.512], [0.044, 4.398, -9.217], [-8.377, 4.419, -9.234], [-6.274, 8.989, -9.379], [-2.067, 3.152, -9.31], [-8.327, 11.71, -7.314], [-4.172, 5.812, -7.3], [-8.368, 5.835, -7.235], [0.01, 5.832, -7.225], [-10.433, 7.426, -7.419], [-2.082, 7.402, -7.366], [-6.268, 7.385, -7.306], [-2.07, 1.475, -7.302], [-8.351, 4.429, -5.22], [-6.264, 8.96, -5.22], [-4.176, 4.429, -5.22], [-6.264, 3.055, -5.22], [-8.351, 10.334, -5.22], [2.088, 3.055, -5.22], [0.0, 4.429, -5.22], [-2.088, 3.055, -5.22], [-8.351, 5.803, -3.132], [-6.264, 7.381, -3.132], [-4.176, 5.803, -3.132], [-2.088, 7.381, -3.132], [-8.351, 11.708, -3.132], [-10.439, 7.381, -3.132], [0.0, 5.803, -3.132], [-2.088, 1.476, -3.132], [-8.351, 4.429, -1.044], [-6.264, 8.96, -1.044], [-4.176, 4.429, -1.044], [-6.264, 3.055, -1.044], [-8.351, 10.334, -1.044], [2.088, 3.055, -1.044], [0.0, 4.429, -1.044], [-2.088, 3.055, -1.044], [-8.351, 5.803, 1.044], [-6.264, 7.381, 1.044], [-4.176, 5.803, 1.044], [-2.088, 7.381, 1.044], [-8.351, 11.708, 1.044], [-10.439, 7.381, 1.044], [0.0, 5.803, 1.044], [-2.088, 1.476, 1.044], [-8.351, 4.429, 3.132], [-6.264, 8.96, 3.132], [-4.176, 4.429, 3.132], [-6.264, 3.055, 3.132], [-8.351, 10.334, 3.132], [2.088, 3.055, 3.132], [0.0, 4.429, 3.132], [-2.088, 3.055, 3.132], [-8.351, 5.803, 5.22], [-6.264, 7.381, 5.22], [-4.176, 5.803, 5.22], [-2.088, 7.381, 5.22], [-8.351, 11.708, 5.22], [-10.439, 7.381, 5.22], [0.0, 5.803, 5.22], [-2.088, 1.476, 5.22], [-4.141, 4.335, 7.128], [-8.433, 4.372, 7.229], [-8.335, 10.375, 7.306], [-6.285, 3.142, 7.223], [0.003, 4.477, 7.407], [-10.444, 9.046, 7.326], [-6.311, 8.888, 7.34], [-2.062, 3.011, 7.382], [-1.937, 7.351, 9.166], [-3.907, 5.519, 9.235], [-8.536, 5.798, 9.206], [-8.37, 12.023, 9.187], [-6.153, 7.012, 9.203], [-10.362, 7.666, 9.586], [-0.009, 5.498, 9.805], [-2.245, 1.7, 9.766], [-3.163, 4.244, 11.264], [-9.279, 4.816, 11.39], [-0.246, 7.656, 11.462], [0.229, 3.586, 11.473], [-5.759, 8.068, 11.504], [-2.885, 7.302, 11.553], [3.914, 5.831, 11.615], [-8.386, 7.691, 11.776], [-5.73, 3.836, 12.029], [-1.483, 2.138, 12.554], [-11.107, 7.311, 12.743], [-1.28, 5.441, 12.721], [-7.104, 10.153, 12.851], [-4.012, 9.245, 12.985], [-4.49, 6.038, 13.0], [0.763, 6.646, 13.431], [-9.28, 8.938, 13.642], [-9.0, 6.036, 13.719], [-3.74, 3.474, 13.747], [-6.684, 5.204, 13.77], [0.881, 3.992, 13.804], [-1.835, 7.755, 13.846], [-6.702, 7.701, 13.849], [3.135, 5.581, 13.875], [-1.446, 3.759, 14.644], [-0.064, 1.826, 14.702], [-11.231, 5.768, 14.767], [-2.869, 5.674, 14.737], [-5.622, 9.73, 14.788], [-4.256, 7.694, 14.814], [-2.416, 1.622, 15.621], [-0.504, 5.976, 15.603], [-10.26, 7.896, 15.675], [-7.968, 9.481, 15.69], [-5.219, 5.533, 15.684], [-7.464, 3.96, 15.711], [-7.735, 6.667, 15.832], [-4.956, 2.848, 15.814], [2.012, 4.746, 15.857], [-5.838, 8.098, 16.719], [3.929, 6.147, 16.686], [-2.983, 4.138, 16.668], [-2.655, 7.308, 16.699], [-9.682, 5.365, 16.718], [0.067, 3.395, 16.65], [-3.995, 9.346, 18.002], [-10.959, 7.407, 17.984], [-1.183, 5.43, 17.952], [-7.03, 5.72, 18.014], [-9.81, 9.665, 17.999], [-0.064, 7.705, 17.967], [-4.507, 6.063, 17.983], [-7.303, 10.002, 18.003], [-1.726, 2.12, 17.957], [-5.648, 3.792, 17.993], [-8.432, 7.722, 17.998], [1.318, 5.763, 17.994], [-2.695, 7.312, 19.277], [-9.657, 5.354, 19.302], [0.078, 3.394, 19.27], [-5.807, 8.101, 19.298], [3.944, 6.135, 19.284], [-3.005, 4.168, 19.27], [-7.734, 6.732, 20.175], [2.016, 4.759, 20.149], [-4.935, 2.782, 20.133], [-7.48, 3.966, 20.293], [-10.256, 7.904, 20.287], [-0.508, 5.936, 20.28], [-5.197, 5.547, 20.281], [-7.984, 9.482, 20.298], [-2.415, 1.61, 20.28], [-4.254, 7.712, 21.237], [-11.212, 5.74, 21.252], [-1.466, 3.774, 21.228], [-5.641, 9.678, 21.263], [-0.071, 1.809, 21.241], [-2.855, 5.744, 21.238], [-8.866, 5.921, 22.222], [0.866, 3.982, 22.174], [-1.902, 7.912, 22.166], [-6.597, 7.531, 22.229], [3.14, 5.56, 22.195], [-3.815, 3.577, 22.168], [-6.341, 4.756, 22.339], [-9.132, 8.715, 22.348], [0.616, 6.744, 22.355], [-7.183, 10.053, 23.217], [-1.617, 2.188, 23.205], [-4.413, 6.132, 23.195], [-4.088, 9.276, 23.224], [-11.047, 7.331, 23.212], [-1.308, 5.374, 23.199]]}}, {"contact_face": "(101)", "contact_strains_percent": [4.3, -3.4], "area_angstrom2": 98.6, "formula": "As24Ga48Sb24Si36V60", "electron_barrier_eV": -0.05, "hole_barrier_eV": 0.46, "interface_energy_J_per_m2": 1.34, "k_mesh": [4, 2, 1], "largest_force_eV_per_angstrom": 0.071, "relaxation_settled": true, "thickest_mixed_layer_angstrom": 0.0, "contact_atoms": 96, "contact_atoms_over_3.6_angstrom_from_the_semiconductors": 61, "structure_from_the_learned_potential": {"lattice_angstrom": [[4.176, 5.905, 0.0], [-12.527, 5.905, 0.0], [-1.832, -0.628, 37.752]], "species": ["Si", "Si", "V", "V", "V", "V", "Si", "Si", "V", "V", "Si", "Si", "V", "V", "V", "V", "Si", "Si", "V", "V", "V", "Si", "V", "Si", "Si", "V", "Si", "V", "V", "V", "Ga", "Ga", "Sb", "Sb", "Ga", "Ga", "Sb", "Sb", "As", "As", "Ga", "As", "As", "Ga", "Ga", "Ga", "Ga", "Ga", "Ga", "Ga", "Sb", "Sb", "Sb", "Sb", "As", "Ga", "As", "Ga", "As", "Ga", "As", "Ga", "Ga", "Sb", "Ga", "Sb", "Ga", "Sb", "Ga", "Sb", "As", "Ga", "As", "Ga", "As", "Ga", "As", "Ga", "Ga", "Sb", "Ga", "Sb", "Ga", "Sb", "Ga", "Sb", "As", "Ga", "As", "Ga", "As", "Ga", "As", "Ga", "Ga", "Sb", "Ga", "Sb", "Ga", "Sb", "Ga", "Sb", "As", "As", "As", "Ga", "As", "Ga", "Ga", "Ga", "Ga", "Ga", "Sb", "Ga", "Sb", "Sb", "Ga", "Sb", "As", "As", "Ga", "As", "Ga", "As", "Ga", "Ga", "V", "V", "Si", "V", "V", "Si", "Si", "Si", "V", "V", "V", "V", "Si", "Si", "V", "V", "V", "V", "Si", "Si", "V", "V", "Si", "Si", "V", "V", "V", "V", "Si", "Si", "V", "V", "V", "V", "Si", "Si", "V", "V", "V", "V", "Si", "Si", "V", "V", "Si", "Si", "V", "V", "V", "V", "Si", "Si", "V", "V", "Si", "Si", "V", "V", "V", "V", "Si", "Si", "V", "V", "V", "V"], "cartesian_positions_angstrom": [[-6.299, 5.505, -16.138], [-0.019, 2.571, -16.076], [-8.368, 11.935, -16.032], [-2.082, 8.969, -15.961], [-4.731, 7.472, -15.79], [1.558, 4.54, -15.77], [-9.963, 6.031, -15.831], [-3.688, 3.066, -15.786], [-7.816, 7.37, -15.787], [-1.543, 4.424, -15.73], [-2.502, 6.638, -15.394], [-8.706, 9.607, -15.393], [-4.196, 10.238, -15.053], [-2.079, 1.417, -14.92], [-10.48, 8.035, -14.503], [-4.299, 5.06, -14.448], [-6.092, 8.738, -14.344], [0.226, 5.793, -14.251], [-6.941, 10.947, -13.893], [-0.692, 8.006, -13.861], [-6.438, 6.418, -13.699], [0.005, 1.072, -13.663], [-0.193, 3.521, -13.591], [-8.914, 6.345, -13.63], [-2.695, 3.44, -13.582], [2.677, 5.018, -13.571], [-6.402, 3.969, -13.582], [-3.713, 7.86, -13.54], [-1.954, 5.652, -13.211], [-8.17, 8.591, -13.162], [-4.922, 10.067, -12.316], [-4.322, 5.618, -11.911], [1.744, 7.278, -11.884], [-10.566, 8.842, -11.913], [-8.042, 10.757, -11.652], [-0.059, 5.191, -11.516], [-1.964, 7.57, -11.454], [-6.099, 7.719, -11.446], [-8.348, 4.564, -9.536], [-4.18, 4.504, -9.543], [-2.142, 3.006, -9.544], [-0.045, 4.38, -9.202], [-8.272, 10.344, -9.251], [-2.121, 9.114, -9.329], [-10.427, 9.047, -9.278], [-6.139, 9.043, -9.145], [-8.334, 5.762, -7.343], [-4.134, 5.781, -7.345], [-8.358, 11.774, -7.25], [-0.046, 5.841, -7.233], [-2.129, 1.485, -7.376], [-2.103, 7.426, -7.323], [-10.402, 7.357, -7.313], [-6.236, 7.311, -7.245], [-8.351, 4.429, -5.22], [-6.264, 8.96, -5.22], [-4.176, 4.429, -5.22], [-6.264, 3.055, -5.22], [-8.351, 10.334, -5.22], [2.088, 3.055, -5.22], [0.0, 4.429, -5.22], [-2.088, 3.055, -5.22], [-8.351, 5.803, -3.132], [-6.264, 7.381, -3.132], [-4.176, 5.803, -3.132], [-2.088, 7.381, -3.132], [-8.351, 11.708, -3.132], [-10.439, 7.381, -3.132], [0.0, 5.803, -3.132], [-2.088, 1.476, -3.132], [-8.351, 4.429, -1.044], [-6.264, 8.96, -1.044], [-4.176, 4.429, -1.044], [-6.264, 3.055, -1.044], [-8.351, 10.334, -1.044], [2.088, 3.055, -1.044], [0.0, 4.429, -1.044], [-2.088, 3.055, -1.044], [-8.351, 5.803, 1.044], [-6.264, 7.381, 1.044], [-4.176, 5.803, 1.044], [-2.088, 7.381, 1.044], [-8.351, 11.708, 1.044], [-10.439, 7.381, 1.044], [0.0, 5.803, 1.044], [-2.088, 1.476, 1.044], [-8.351, 4.429, 3.132], [-6.264, 8.96, 3.132], [-4.176, 4.429, 3.132], [-6.264, 3.055, 3.132], [-8.351, 10.334, 3.132], [2.088, 3.055, 3.132], [0.0, 4.429, 3.132], [-2.088, 3.055, 3.132], [-8.351, 5.803, 5.22], [-6.264, 7.381, 5.22], [-4.176, 5.803, 5.22], [-2.088, 7.381, 5.22], [-8.351, 11.708, 5.22], [-10.439, 7.381, 5.22], [0.0, 5.803, 5.22], [-2.088, 1.476, 5.22], [-0.091, 4.324, 7.218], [-8.29, 10.33, 7.279], [-8.281, 4.462, 7.307], [2.093, 3.166, 7.213], [-4.23, 4.451, 7.371], [-2.076, 8.942, 7.315], [-2.218, 3.012, 7.311], [-6.169, 8.945, 7.376], [-8.275, 6.107, 9.148], [-8.284, 11.821, 9.235], [1.923, 7.136, 9.285], [-0.093, 5.434, 9.385], [-10.41, 7.564, 9.31], [-2.048, 7.214, 9.338], [-4.246, 5.813, 9.489], [-6.16, 7.642, 9.69], [-0.51, 3.776, 11.292], [-8.446, 5.417, 11.529], [-2.216, 8.438, 11.595], [-8.332, 11.311, 11.654], [-2.765, 2.159, 11.656], [-4.06, 4.57, 11.838], [-9.968, 7.662, 11.896], [-5.372, 9.144, 12.105], [0.06, 1.822, 12.849], [-6.329, 4.784, 12.933], [0.756, 4.208, 13.369], [-10.73, 5.499, 13.382], [-1.872, 4.069, 13.383], [-5.558, 7.012, 13.468], [-1.806, 6.503, 13.441], [-8.115, 9.374, 13.466], [-4.562, 2.603, 13.46], [-8.038, 6.931, 13.516], [2.921, 5.397, 13.756], [-3.348, 8.344, 13.821], [-2.132, 1.714, 14.03], [-8.355, 4.64, 14.233], [-3.934, 5.408, 14.263], [-10.245, 8.344, 14.285], [-6.106, 9.053, 14.81], [0.182, 6.132, 14.85], [-12.018, 6.783, 15.168], [-5.758, 3.846, 15.237], [-0.418, 3.105, 15.465], [-6.68, 6.044, 15.621], [-4.535, 7.362, 15.678], [1.731, 4.415, 15.642], [-3.49, 2.969, 15.586], [-9.767, 5.933, 15.617], [-8.209, 10.362, 15.788], [-1.954, 7.401, 15.839], [-1.919, 4.95, 15.911], [-8.191, 7.908, 15.954], [-3.797, 9.674, 16.496], [2.461, 6.744, 16.395], [-4.145, 5.35, 17.043], [-10.436, 8.316, 17.016], [0.218, 7.19, 17.399], [-6.059, 10.133, 17.396], [0.222, 4.743, 17.598], [-6.025, 7.691, 17.644], [-2.439, 3.264, 17.715], [-8.698, 6.198, 17.721], [-3.493, 7.658, 17.795], [2.762, 4.731, 17.746], [-5.457, 3.138, 17.832], [-11.73, 6.092, 17.784], [-6.418, 5.323, 18.149], [-0.175, 2.376, 18.084], [-1.824, 6.013, 18.49], [-8.099, 8.975, 18.464], [-4.036, 9.703, 19.125], [2.221, 6.762, 19.096], [-3.62, 4.489, 19.465], [-9.897, 7.454, 19.432], [-4.586, 6.678, 19.8], [1.675, 3.741, 19.761], [-2.367, 8.042, 19.842], [-8.638, 11.016, 19.794], [-7.62, 6.583, 19.855], [-1.337, 3.613, 19.86], [-6.111, 10.996, 19.948], [0.171, 8.034, 19.984], [-6.081, 8.546, 20.18], [0.17, 5.591, 20.172], [-5.884, 4.448, 20.569], [0.369, 1.514, 20.533], [-2.066, 6.034, 21.189], [-8.333, 9.004, 21.116]]}, "structure_relaxed_in_r2scan": {"lattice_angstrom": [[4.176, 5.905, 0.0], [-12.527, 5.905, 0.0], [-1.827, -0.661, 37.733]], "species": ["Si", "Si", "V", "V", "V", "V", "Si", "Si", "V", "V", "Si", "Si", "V", "V", "V", "V", "Si", "Si", "V", "V", "V", "Si", "V", "Si", "Si", "V", "Si", "V", "V", "V", "Ga", "Ga", "Sb", "Sb", "Ga", "Ga", "Sb", "Sb", "As", "As", "Ga", "As", "As", "Ga", "Ga", "Ga", "Ga", "Ga", "Ga", "Ga", "Sb", "Sb", "Sb", "Sb", "As", "Ga", "As", "Ga", "As", "Ga", "As", "Ga", "Ga", "Sb", "Ga", "Sb", "Ga", "Sb", "Ga", "Sb", "As", "Ga", "As", "Ga", "As", "Ga", "As", "Ga", "Ga", "Sb", "Ga", "Sb", "Ga", "Sb", "Ga", "Sb", "As", "Ga", "As", "Ga", "As", "Ga", "As", "Ga", "Ga", "Sb", "Ga", "Sb", "Ga", "Sb", "Ga", "Sb", "As", "As", "As", "Ga", "As", "Ga", "Ga", "Ga", "Ga", "Ga", "Sb", "Ga", "Sb", "Sb", "Ga", "Sb", "As", "As", "Ga", "As", "Ga", "As", "Ga", "Ga", "V", "V", "Si", "V", "V", "Si", "Si", "Si", "V", "V", "V", "V", "Si", "Si", "V", "V", "V", "V", "Si", "Si", "V", "V", "Si", "Si", "V", "V", "V", "V", "Si", "Si", "V", "V", "V", "V", "Si", "Si", "V", "V", "V", "V", "Si", "Si", "V", "V", "Si", "Si", "V", "V", "V", "V", "Si", "Si", "V", "V", "Si", "Si", "V", "V", "V", "V", "Si", "Si", "V", "V", "V", "V"], "cartesian_positions_angstrom": [[-6.306, 5.487, -16.161], [-0.033, 2.547, -16.103], [-8.356, 11.902, -16.034], [-2.094, 8.938, -15.926], [-4.738, 7.44, -15.776], [1.533, 4.52, -15.773], [-9.958, 6.027, -15.83], [-3.684, 3.07, -15.768], [-7.813, 7.318, -15.737], [-1.515, 4.384, -15.665], [-2.504, 6.585, -15.436], [-8.744, 9.543, -15.489], [-4.194, 10.235, -15.076], [-2.121, 1.391, -14.96], [-10.507, 8.013, -14.492], [-4.305, 5.032, -14.42], [-6.094, 8.73, -14.372], [0.226, 5.779, -14.258], [-6.994, 10.921, -13.963], [-0.734, 7.959, -13.89], [-6.479, 6.426, -13.698], [-0.04, 1.04, -13.694], [-0.191, 3.52, -13.577], [-8.973, 6.308, -13.613], [-2.713, 3.392, -13.535], [2.704, 4.921, -13.595], [-6.43, 3.938, -13.538], [-3.725, 7.822, -13.539], [-1.966, 5.647, -13.182], [-8.183, 8.541, -13.215], [-4.983, 10.036, -12.35], [-4.384, 5.653, -11.897], [1.928, 7.231, -11.85], [-10.562, 8.83, -11.909], [-7.992, 10.701, -11.66], [-0.05, 5.255, -11.505], [-1.944, 7.638, -11.489], [-6.162, 7.705, -11.397], [-8.357, 4.603, -9.534], [-4.184, 4.521, -9.57], [-2.121, 3.044, -9.551], [-0.02, 4.406, -9.194], [-8.253, 10.328, -9.248], [-2.138, 9.147, -9.335], [-10.42, 9.055, -9.267], [-6.111, 9.052, -9.108], [-8.331, 5.752, -7.335], [-4.124, 5.774, -7.356], [-8.353, 11.781, -7.251], [-0.036, 5.862, -7.224], [-2.114, 1.507, -7.376], [-2.099, 7.438, -7.336], [-10.393, 7.355, -7.301], [-6.232, 7.302, -7.227], [-8.351, 4.429, -5.22], [-6.264, 8.96, -5.22], [-4.176, 4.429, -5.22], [-6.264, 3.055, -5.22], [-8.351, 10.334, -5.22], [2.088, 3.055, -5.22], [0.0, 4.429, -5.22], [-2.088, 3.055, -5.22], [-8.351, 5.803, -3.132], [-6.264, 7.381, -3.132], [-4.176, 5.803, -3.132], [-2.088, 7.381, -3.132], [-8.351, 11.708, -3.132], [-10.439, 7.381, -3.132], [0.0, 5.803, -3.132], [-2.088, 1.476, -3.132], [-8.351, 4.429, -1.044], [-6.264, 8.96, -1.044], [-4.176, 4.429, -1.044], [-6.264, 3.055, -1.044], [-8.351, 10.334, -1.044], [2.088, 3.055, -1.044], [0.0, 4.429, -1.044], [-2.088, 3.055, -1.044], [-8.351, 5.803, 1.044], [-6.264, 7.381, 1.044], [-4.176, 5.803, 1.044], [-2.088, 7.381, 1.044], [-8.351, 11.708, 1.044], [-10.439, 7.381, 1.044], [0.0, 5.803, 1.044], [-2.088, 1.476, 1.044], [-8.351, 4.429, 3.132], [-6.264, 8.96, 3.132], [-4.176, 4.429, 3.132], [-6.264, 3.055, 3.132], [-8.351, 10.334, 3.132], [2.088, 3.055, 3.132], [0.0, 4.429, 3.132], [-2.088, 3.055, 3.132], [-8.351, 5.803, 5.22], [-6.264, 7.381, 5.22], [-4.176, 5.803, 5.22], [-2.088, 7.381, 5.22], [-8.351, 11.708, 5.22], [-10.439, 7.381, 5.22], [0.0, 5.803, 5.22], [-2.088, 1.476, 5.22], [-0.107, 4.339, 7.207], [-8.282, 10.323, 7.26], [-8.29, 4.46, 7.287], [2.078, 3.187, 7.217], [-4.228, 4.446, 7.352], [-2.084, 8.935, 7.322], [-2.22, 3.0, 7.329], [-6.167, 8.919, 7.393], [-8.282, 6.122, 9.122], [-8.258, 11.824, 9.225], [1.937, 7.138, 9.311], [-0.101, 5.462, 9.377], [-10.408, 7.597, 9.323], [-2.057, 7.245, 9.36], [-4.25, 5.809, 9.472], [-6.155, 7.652, 9.714], [-0.493, 3.769, 11.27], [-8.426, 5.439, 11.49], [-2.211, 8.467, 11.604], [-8.334, 11.326, 11.655], [-2.809, 2.272, 11.602], [-4.169, 4.584, 11.797], [-9.928, 7.665, 11.898], [-5.084, 9.086, 12.038], [0.064, 1.789, 12.885], [-6.346, 4.841, 13.016], [0.762, 4.221, 13.326], [-10.752, 5.56, 13.399], [-1.878, 4.08, 13.375], [-5.53, 7.066, 13.46], [-1.761, 6.508, 13.438], [-8.102, 9.42, 13.367], [-4.585, 2.646, 13.478], [-8.015, 6.926, 13.522], [2.923, 5.427, 13.751], [-3.291, 8.361, 13.855], [-2.173, 1.719, 13.991], [-8.396, 4.636, 14.239], [-3.903, 5.415, 14.258], [-10.235, 8.342, 14.3], [-6.132, 9.046, 14.851], [0.2, 6.144, 14.892], [-12.013, 6.808, 15.246], [-5.712, 3.873, 15.319], [-0.427, 3.124, 15.399], [-6.674, 6.069, 15.571], [-4.534, 7.359, 15.665], [1.733, 4.406, 15.615], [-3.46, 2.964, 15.596], [-9.758, 5.959, 15.611], [-8.21, 10.358, 15.756], [-1.956, 7.406, 15.84], [-1.92, 4.947, 15.94], [-8.182, 7.9, 15.976], [-3.803, 9.655, 16.485], [2.423, 6.732, 16.375], [-4.137, 5.358, 17.02], [-10.425, 8.317, 16.982], [0.212, 7.184, 17.406], [-6.064, 10.128, 17.37], [0.226, 4.728, 17.576], [-6.02, 7.687, 17.646], [-2.441, 3.253, 17.722], [-8.693, 6.184, 17.733], [-3.484, 7.65, 17.786], [2.774, 4.726, 17.718], [-5.439, 3.114, 17.867], [-11.707, 6.072, 17.808], [-6.412, 5.298, 18.107], [-0.174, 2.347, 18.027], [-1.839, 5.989, 18.492], [-8.106, 8.955, 18.454], [-4.03, 9.686, 19.103], [2.231, 6.744, 19.083], [-3.622, 4.474, 19.507], [-9.897, 7.446, 19.46], [-4.614, 6.654, 19.755], [1.659, 3.727, 19.702], [-2.386, 8.013, 19.847], [-8.642, 10.98, 19.776], [-7.62, 6.548, 19.834], [-1.34, 3.577, 19.836], [-6.116, 10.962, 19.919], [0.161, 8.0, 19.967], [-6.073, 8.509, 20.186], [0.178, 5.557, 20.164], [-5.891, 4.408, 20.581], [0.356, 1.471, 20.531], [-2.051, 6.005, 21.165], [-8.322, 8.974, 21.092]]}}], "notes_on_the_results": {"notes": ["at electron barriers under 0.19 eV the Fermi level is inside r²SCAN's own conduction band, whose electrons may hold the barrier up", "the search could add or remove atoms at the chemical potentials given, as if from a reservoir, and the interface energy includes what that gained; had the two crystals been their only source, with pure elements left over or the alloy's proportions shifted, the same cells would give 1.59 J/m², or less if those elements reacted in turn"]}, "run_times": ["structure search with the learned potential PET-MAD, 2 runs (192 to 215 atoms): 728 to 736 s each on 16 vCPUs (Intel Xeon).", "r²SCAN relaxation in our DFT code (215 atoms): 235 s on 60 vCPUs (AMD EPYC).", "r²SCAN single point in our DFT code (215 atoms): 774 s on 60 vCPUs (AMD EPYC).", "r²SCAN relaxation in our DFT code (192 atoms): 310 s on 16 vCPUs (AMD EPYC).", "r²SCAN single point in our DFT code (192 atoms): 110 s on 60 vCPUs (Intel Xeon)."]}